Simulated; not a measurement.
{"formula": "Ta2O5", "space_group": "C2/c", "property": "a dopant's or impurity's charge states, levels and formation energy", "of": {"defect": "interstitial As"}, "series": ["Guests between the atoms in Ta2O5 (C2/c)", "As between the atoms in different crystals"], "results": {"r²SCAN": {"method": {"name": "r²SCAN supercell at one k-point, searched from several starting structures in PBEsol, corrected for its size, and set against HSE06's band edges, with the energies of the states that are stable or nearly so from a larger supercell of 168 atoms", "program": "VASP 6.6.1 for the supercells and the alignment of the band edges, and our DFT code for the host's permittivities, gap in HSE06 and competing phases, with our own scripts for the search, the relaxations and the size correction", "known_error": "As it's run here, against 10 measured levels of interstitials (all in Si or Ge), this method was 0.08 eV off on average, or 7% of the gap (18% at worst), where guessing mid-gap is 27% off. Any that it didn't find in the gap (2) count as at its edge. That passed our mark. The tests of the method as it's run here weren't blind: the calculation, and our rules for which values count, were refined after results on those cases had been seen, though nothing was fitted to them. Formation energies were checked only for 8 interstitial 3d metals in Si, and were 0.43 eV (16%) from measured ones on average, and mostly too low.", "formation_energies": "They are VASP's, all lowered by 0.10 eV, which is our DFT code's difference from it on single points at a charge of +5, each with its own elements. That is because VASP's PAW files here are lighter."}, "values": {"host_band_gap_in_HSE06_eV": 4.74, "stable_charges": [5, 3, -1], "further_charges_may_be_stable": true, "transition_levels": [{"charges": "+5/+3", "above_valence_band_eV": 2.67, "below_conduction_band_eV": 2.07}, {"charges": "+3/-1", "above_valence_band_eV": 3.6, "below_conduction_band_eV": 1.14}], "formation_energy_with_fermi_level_at_valence_band_top_eV": {"+5": -11.21, "+4": -7.98, "+3": -5.86, "+2": -1.86, "+1": 1.37, "0": 5.07, "-1": 8.54, "-2": 13.41, "-3": 18.22}, "formation_energy_with_fermi_level_in_mid_gap_eV": 0.64, "growth_for_these_energies": {"favours_the_defect": "most", "chemical_potentials_from_elements_at_0_K_eV": {"As": 0.0}, "in_equilibrium_with": ["elemental As"]}}, "bader_charges": {"method": "Bader's partition of r²SCAN's density in our DFT code, on VASP's structures and spins, in units of e. They are usually much smaller than formal charges.", "by_the_cell's_charge": {"+5": {"guest": 2.9, "nearest_neighbours": [{"element": "O", "count": 6, "mean_charge": -1.25, "in_the_perfect_crystal": -1.19}]}, "−1": {"guest": 0.17, "nearest_neighbours": [{"element": "O", "count": 2, "mean_charge": -1.19, "in_the_perfect_crystal": -1.17}]}}}, "second_code": {"method": "Our DFT code repeated the stable states in r²SCAN as single points on VASP's structures and spins, with its own PAW files and its own energies of the elements. It then searched each for a lower electronic state, with the spin free and the atoms held. The structures, the band edges, any change in a larger supercell and any hydrogen-like estimate are taken from the first calculation, so those aren't checked.", "levels_above_valence_band": {"(+5/+3)": {"VASP_eV": 2.67, "dft_eV": 2.7, "difference_as_percent_of_the_gap": 0.5}, "(+3/−1)": {"VASP_eV": 3.6, "dft_eV": 3.61, "difference_as_percent_of_the_gap": 0.1}}, "formation_energy_from_the_elements_in_mid_gap": {"VASP_eV": 0.74, "dft_eV": 0.64, "difference_as_percent": -13.4}, "search_by_charge": {"+5": "It found no state more than 0.05 eV lower.", "+3": "It found no state more than 0.05 eV lower.", "−1": "It found no state more than 0.05 eV lower."}}, "g0w0": {"method": "Our DFT code ran G₀W₀ from r²SCAN, without spin–orbit coupling, on the host's own cell, with a k-mesh of 3×3×3, and on the defect's closed shells, with the supercell's 70 sites and one k-point. A closed shell's quasiparticle gives the level with the atoms held, and our own code corrects that for the cell's size, taking its charge as a point. VASP's energy of the relaxation that follows is added where an electron leaves, and subtracted where one arrives. A level that takes several electrons at once is the mean of its steps. These levels weren't converged in the cell's size or checked against measurements, and a d or f level can depend strongly on the functional from which G₀W₀ starts.", "host's_gap_eV": 4.9, "levels": {"(+5/+3)": {"r²SCAN's_level_as_percent_of_HSE06's_gap": 56, "G₀W₀'s_level_above_its_valence_band_eV": 2.71, "as_percent_of_its_gap": 55, "steps": [{"from_charge": 5, "to_charge": 4, "G₀W₀'s_level_with_the_atoms_held_eV": 4.14, "r²SCAN's_relaxation_energy_eV": 0.57, "change_in_a_larger_supercell_eV": -0.17}, {"from_charge": 3, "to_charge": 4, "G₀W₀'s_level_with_the_atoms_held_eV": 0.93, "change_in_a_larger_supercell_eV": -0.14}]}}}}, "HSE06": {"method": {"name": "HSE06 supercell at one k-point, with the atoms relaxed from where r²SCAN left them after a search in PBEsol, and corrected for its size, with r²SCAN's changes of energy in a larger supercell of 168 atoms", "program": "Our DFT code, after the semilocal runs in VASP 6.6.1, with our own scripts for the search, the relaxations and the size correction", "known_error": "As it's run here, against 9 measured levels of interstitials (all in Si or Ge), this method was 0.13 eV off on average, or 12% of the gap (28% at worst), where guessing mid-gap is 26% off. Any that it didn't find in the gap (2) count as at its edge. That missed our pass mark, since it lacked over a fifth of the levels. It gave no value for 1 more. The tests of the method as it's run here weren't blind: the calculation, and our rules for which values count, were refined after results on those cases had been seen, though nothing was fitted to them."}, "values": {"host_band_gap_eV": 4.75, "stable_charges": [5, 3, -1], "further_charges_may_be_stable": true, "transition_levels": [{"charges": "+5/+3", "above_valence_band_eV": 2.76, "below_conduction_band_eV": 1.99}, {"charges": "+3/-1", "above_valence_band_eV": 3.7, "below_conduction_band_eV": 1.05}]}}, "DD-RSH-CAM": {"method": {"name": "DD-RSH-CAM supercell at one k-point, with the atoms relaxed from where r²SCAN left them after a search in PBEsol, and corrected for its size, with r²SCAN's changes of energy in a larger supercell of 168 atoms", "program": "Our DFT code, after the semilocal runs in VASP 6.6.1, with our own scripts for the search, the relaxations and the size correction", "known_error": "As it's run here, against 9 measured levels of interstitials (all in Si or Ge), this method was 0.23 eV off on average, or 20% of the gap (54% at worst), and mostly too high, where guessing mid-gap is 26% off. Any that it didn't find in the gap (2) count as at its edge. That missed our pass mark, since it lacked over a fifth of the levels. It gave no value for 1 more. The tests of the method as it's run here weren't blind: the calculation, and our rules for which values count, were refined after results on those cases had been seen, though nothing was fitted to them."}, "values": {"stable_charges": null, "transition_levels": null}}}, "formation_energy_from_the_elements_in_mid_gap": {"about": "The guest comes from its element at 0 K, and any atom that it replaces returns to its own, so no compound limits their chemical potentials. The Fermi level is in the middle of HSE06's gap, and each method has its own lowest charge there. The elements have r²SCAN's structures and magnetic orders in each method, but for weak moments and moves worth under 0.05 eV, and any change that r²SCAN found in a larger supercell is added in each. Unless it's noted otherwise, the r²SCAN and rev-vdW-DF2 values are VASP's, shifted by our DFT code's difference from it on single points in r²SCAN. The HSE06 value comes from the same code and supercells as its levels, with no dispersion forces. The rev-vdW-DF2 value comes from single points in VASP on r²SCAN's structures and spins, at each charge within 0.5 eV of the lowest in r²SCAN. HSE06's and rev-vdW-DF2's formation energies haven't been checked against measurements.", "r²SCAN": {"program": "VASP, shifted towards our DFT code", "charge": 5, "energy_eV": 0.64}, "HSE06": {"program": "our DFT code", "charge": 5, "energy_eV": 0.29, "by_charge_with_fermi_level_at_valence_band_top_eV": {"+5": -11.59, "+3": -6.07, "−1": 8.73}}, "rev-vdW-DF2": {"program": "VASP, shifted towards our DFT code", "charge": 5, "energy_eV": 0.91}, "agreement": {"on_the_sign": "they agree", "spread_eV": 0.62, "spread_as_percent_of_the_mean_size": 101}}, "explaining_quantities": {"about": "These are for the first supercell, and the charges that came out stable, except those whose energy is only an estimate. Each functional relaxes from the last one's structure, and stops once it's predicted to gain under 8 meV more (16 in r²SCAN, after its first step), so distances may be a few hundredths of an Å off its own minimum, or still the last one's. One k-point can split bonds that should be equal, by as much as 6% for a soft centre in a narrow gap, and so a splitting of that size doesn't show a real distortion. A guest's move off its site may be false too. Orbitals are Kohn–Sham ones at the supercell's one k-point, which misses the band edges, and count from that functional's own valence-band top with no correction for the cell's charge, so they aren't transition levels. The nearest atoms needn't all be bonded.", "host_band_edges_on_r²SCAN's_structure_with_the_mean_potentials_aligned": {"r²SCAN": {"valence_band_top_eV": 0.0, "conduction_band_bottom_eV": 3.63}, "HSE06": {"valence_band_top_eV": -0.72, "conduction_band_bottom_eV": 4.02}}, "host_static_permittivity_in_r²SCAN_principal_values": [20.1, 29.1, 47.3], "r²SCAN": {"moments_and_shares": "within VASP's atomic spheres", "by_charge": {"+5": {"nearest_atoms_Å": {"O": [1.79, 1.8, 1.82, 1.83, 1.9, 1.94]}, "largest_move_of_a_host_atom_Å": 0.37, "the_cell's_moment_μB": 0, "highest_filled_orbital": {"eV": -0.17, "percent_on_the_guest": 0}, "lowest_empty_orbital": {"eV": 3.38, "percent_on_the_guest": 13}}, "-1": {"nearest_atoms_Å": {"O": [2.02, 2.05], "Ta": [2.54, 2.57]}, "largest_move_of_a_host_atom_Å": 0.64, "the_cell's_moment_μB": 0, "highest_filled_orbital": {"eV": 2.32, "percent_on_the_guest": 34}, "lowest_empty_orbital": {"eV": 3.73, "percent_on_the_guest": 0}}}}, "HSE06": {"moments_and_shares": "Hirshfeld's and Voronoi's, in our DFT code", "by_charge": {"+5": {"nearest_atoms_Å": {"O": [1.79, 1.79, 1.81, 1.81, 1.87, 1.92]}, "largest_move_of_a_host_atom_Å": 0.38, "the_cell's_moment_μB": 0, "highest_filled_orbital": {"eV": -0.18, "percent_on_the_guest": 0}, "lowest_empty_orbital": {"eV": 4.61, "percent_on_the_guest": 8}}, "-1": {"nearest_atoms_Å": {"O": [2.02, 2.05], "Ta": [2.55, 2.58]}, "largest_move_of_a_host_atom_Å": 0.6, "the_cell's_moment_μB": 0, "highest_filled_orbital": {"eV": 2.79, "percent_on_the_guest": 40}, "lowest_empty_orbital": {"eV": 4.86, "percent_on_the_guest": 1}}, "-2": {"is_settled": false, "nearest_atoms_Å": {"O": [2.02, 2.05], "Ta": [2.55, 2.58]}, "largest_move_of_a_host_atom_Å": 0.61, "the_cell's_moment_μB": 1, "moment_on_the_guest_μB": 0.0, "highest_filled_orbital": {"eV": 4.45, "percent_on_the_guest": 1}, "lowest_empty_orbital": {"eV": 4.83, "percent_on_the_guest": 0}}}}, "DD-RSH-CAM": {"moments_and_shares": "Hirshfeld's and Voronoi's, in our DFT code", "by_charge": {"+5": {"is_settled": false, "nearest_atoms_Å": {"O": [1.78, 1.78, 1.79, 1.8, 1.85, 1.9]}, "largest_move_of_a_host_atom_Å": 0.4, "the_cell's_moment_μB": 0, "highest_filled_orbital": {"eV": -0.19, "percent_on_the_guest": 0}, "lowest_empty_orbital": {"eV": 5.56, "percent_on_the_guest": 6}}, "-1": {"is_settled": false, "nearest_atoms_Å": {"O": [2.0, 2.04], "Ta": [2.54, 2.58]}, "largest_move_of_a_host_atom_Å": 0.55, "the_cell's_moment_μB": 0, "highest_filled_orbital": {"eV": 3.1, "percent_on_the_guest": 41}, "lowest_empty_orbital": {"eV": 5.75, "percent_on_the_guest": 1}}, "-2": {"is_settled": false, "nearest_atoms_Å": {"O": [2.0, 2.04], "Ta": [2.54, 2.58]}, "largest_move_of_a_host_atom_Å": 0.56, "the_cell's_moment_μB": 1, "moment_on_the_guest_μB": -0.01, "highest_filled_orbital": {"eV": 4.84, "percent_on_the_guest": 1}, "lowest_empty_orbital": {"eV": 5.71, "percent_on_the_guest": 0}}}}}, "structure": {"host": {"relaxed_in": "r²SCAN", "relaxed_by": "our DFT code", "cell": {"a": 12.823, "b": 4.867, "c": 5.535, "beta": 103.8}, "sites": [["Ta", "8f", 0.1403, 0.2463, 0.2657], ["O", "4e", 0, 0.1033, 0.25], ["O", "8f", 0.1103, 0.4453, 0.9752], ["O", "8f", 0.2049, 0.0705, 0.6276]], "starting_structure": "a calculated one from the Open Quantum Materials Database"}, "defect_in_r²SCAN": {"supercell_vectors_Å": [[6.411, -7.301, 0.028], [-7.755, -2.434, 5.341], [-5.068, -7.301, -5.397]], "the_16_nearest_atoms_from_the_guest_by_charge_Å": {"+5": [["O", 0.27, -0.74, 1.61], ["O", -1.59, -0.71, -0.43], ["O", -0.62, 1.59, 0.62], ["O", 0.96, -1.38, -0.73], ["O", -0.02, 0.62, -1.79], ["O", 1.75, 0.84, 0.02], ["Ta", 1.92, 0.05, -2.13], ["Ta", 1.13, -2.66, 0.8], ["Ta", -1.94, 0.05, -2.38], ["Ta", 1.19, 2.73, 0.82], ["O", -0.69, -3.11, 0.64], ["O", 1.41, 1.66, 2.67], ["Ta", 0.44, 0.14, 3.45], ["O", 2.85, -1.53, 1.29], ["Ta", -2.47, 2.45, 0.5], ["O", -2.8, 1.59, -1.45]], "+3": [["O", -1.6, -0.76, -0.68], ["O", 1.16, -1.3, -0.78], ["O", 0.57, -0.83, 1.79], ["O", 0.12, 0.77, -1.97], ["O", -0.5, 2.07, 0.64], ["O", 2.17, 1.05, -0.07], ["Ta", 1.31, -2.5, 0.77], ["Ta", 2.06, 0.21, -2.13], ["Ta", -1.73, 0.22, -2.44], ["O", -0.52, -2.96, 0.57], ["Ta", 1.35, 2.76, 0.72], ["O", -2.3, -1.29, 1.99], ["Ta", -2.36, -2.35, 0.48], ["Ta", 0.62, 0.22, 3.4], ["O", -2.61, 1.74, -1.51], ["O", 1.6, 1.75, 2.59]], "-1": [["O", 0.35, 1.9, 0.6], ["O", -0.92, -1.55, -0.98], ["Ta", -1.56, 1.99, 0.22], ["Ta", -0.79, -0.25, -2.43], ["O", 1.47, -1.45, 1.69], ["O", 1.06, 0.36, -2.62], ["O", -1.96, 1.24, -1.78], ["O", -2.68, 0.5, 1.07], ["O", 2.04, -1.85, -1.09], ["O", -0.36, 0.29, 3.03], ["O", -1.55, -1.9, 1.84], ["Ta", 2.21, 2.1, 0.47], ["O", 3.14, 0.48, -0.33], ["Ta", -1.52, -2.91, 0.29], ["Ta", 1.42, -0.4, 3.2], ["Ta", 2.08, -2.87, 0.45]]}}}, "notes": {"on all the methods": ["Charges from +5 to −3 were calculated, in a supercell of 70 atoms whose images lie 9.7 Å apart. There, at one mean-value k-point, away from Γ, VASP relaxed 178 defect structures with PBEsol, and then, with r²SCAN, the best at each charge that the defect held. A relaxation stops, often at its first step in the second functional, once it is predicted to gain under 4 meV more in the first or 8 meV in the second (16 after its first step), and that gain is counted. One that runs out of steps may have up to 50 meV left. The size correction (after Kumagai and Oba) uses a static permittivity of 20 to 47 by axis. Of the structures in PBEsol, 96 began from random places, at charges of +5, +3, +2, +1, 0, −1, −2 and −3, and 22 of these came to no usable end. Where PBEsol left other forms near the best there, the lowest few were relaxed in r²SCAN too. Last, 15 in PBEsol began from the best structure of a nearby charge. That stage found no clearly lower state that is counted. Since the first supercell's size can decide between close structures, one more of them, at a charge of +3, was relaxed in r²SCAN in a larger one too. No clearly lower state came of that.", "Only its likeliest places and some random ones were calculated, so a lower one may have been missed.", "A guest that takes a host atom's site, and leaves that atom between the others, can count as this defect too, but the search often misses such forms. The values aren't compared with those of the two as separate defects, which may cost less.", "Every value leaves out spin–orbit coupling, which in r²SCAN narrows the host's gap by 0.03 eV (1%).", "The host was relaxed with its symmetry kept. On a coarser k-mesh that both codes took, VASP's gap with the supercell's PAW files differs from our DFT code's in HSE06 by −0.093 eV (−2.0%), and in DD-RSH-CAM by −0.162 eV (−2.9%). The conduction-band bottom is set by our DFT code's gap, so depths below it from VASP's cells would change by as much against VASP's own.", "DD-RSH-CAM's share of exact exchange comes from the electronic permittivity in r²SCAN, and wasn't made self-consistent. Fitted to the screening in the random-phase approximation on r²SCAN's bands, its inverse range is 1.43 Å⁻¹.", "The search can still miss a lower structure. In 91 settled defects of a random sample, twelve further random starting structures at each charge that they held lowered the least energy at some Fermi level by over 0.1 eV in 11, in r²SCAN's first supercell. The median of those falls was 0.4 eV (17% of the gap), and the largest 1.9 eV. Counting unstable charges too, 27 of 424 states fell by over 0.1 eV. This record's values include no such further random structures.", "To scale any error here, 0.1 eV is 2.1% of this crystal's gap in HSE06. The tests and other runs of ours that the methods' notes cite mostly used earlier builds of the programs."], "on r²SCAN": ["Aligned by the mean electrostatic potential, HSE06's valence-band top lies 0.72 eV below r²SCAN's, and its conduction-band bottom 0.39 eV above r²SCAN's, whose gap is 3.63 eV with the supercell's settings. Unless it is said below, a deep level stays put while those edges move, so its depth changes by that edge's shift.", "With r²SCAN, VASP also relaxed the states that are stable or nearly so in a larger supercell, of 168 atoms whose images lie 12.8 Å apart, and corrected them likewise. That changed their energies by +0.37 eV at +5, +0.20 eV at +4, +0.06 eV at +3, −0.04 eV at +2, −0.05 eV at +1, −0.05 eV at 0, −0.04 eV at −1, −0.05 eV at −2 and −0.06 eV at −3. The results include those changes, while the structures and the relaxation that follows a capture are the first cell's. Any other charge takes the change of the nearest one that was repeated. Counting from the valence-band top, the first cell alone gave (+5/+3) at 2.83 eV; (+3/−1) at 3.62 eV. A still larger cell might move (+5/+3) and the formation energy by up to as much again, either way.", "The level (+5/+3) takes more than one electron at once (negative U), and there the charge +4 lies 0.56 eV higher. The level (+3/−1) takes more than one electron at once (negative U), and there the charge +2 lies 0.40 eV higher, +1 lies 0.03 eV higher and 0 lies 0.13 eV higher.", "At a charge of −1, it has 2 O at 2.02 to 2.05 Å.", "At a charge of +1 it or the atoms near it can rearrange, but the best such structure that was found misses being stable by 0.03 eV where it comes nearest: it has 3 O at 1.96 to 2.33 Å.", "Of that relaxation, 0.31 eV is the correction for the cell's size, mostly for the ions' polarisation beyond it. The motion and its forces are only those within the cell. By the forces that set off that motion, the phonons' mean energy is 61 meV, and so the Huang–Rhys factor is 13. That makes the band 0.52 eV wide at half its height in the cold, and 0.57 eV at 300 K. The two states' parabolas cross 2.3 eV up, which is the classical barrier to capture without light. Any error in HSE06's gap passes into these energies. That isn't among the levels above, since the state at a charge of 0 misses being stable by 0.13 eV where it comes nearest. Stiff modes rule the phonons' mean energy, so the Huang–Rhys factor is a lower bound. The hole is taken from its band's edge, though by this method it first traps itself in this crystal, by 0.50 eV, which would lower the zero-phonon line by as much. In our tests of an earlier version of this method in GaN, emission peaks were 0.15 to 0.9 eV too low, or 4 to 26% of its gap.", "At a charge of +5 the correction for the cell's size is 2.1 eV. It takes the charge as a point, and hasn't been tested here at so high a charge, so what rests on that state is less sure than usual.", "With the Fermi level less than 2.24 eV above the valence-band top its energy is below zero, so it would form until it had pushed the Fermi level back.", "At a charge of −2, where it isn't stable, the last carriers may be the band's own, which only so small a cell holds near the defect. The size correction reaches 2.1 eV in the first supercell, so the energy at a charge of +5 and +4 is less sure. In such a compound of Ta, HSE06's gap may be too wide as well as too narrow, and the levels' depths err with it. The edges' error also passes into the formation energies of charged states, and of those with a shallow or localised carrier.", "The chemical potentials rest on energies at 0 K in r²SCAN, by our DFT code, of the elements, the host and any competing phases, each relaxed within its symmetry and searched for lower magnetic states in small cells. Those phases were picked from lists of known and predicted crystals by earlier calculations and learned potentials' estimates, so one may have been missed. Unmeasured cells that seem to be only the host with a little of the guest weren't counted.", "Only the nearest neighbours are listed, so longer bonds may be left out."], "on HSE06": ["Our DFT code then relaxed the perfect cell and nine of the defect's structures in HSE06, on the same lattice. The perfect cell's atoms moved by up to 0.04 Å, which gained 0.10 eV, and the defect's structures were given the same moves beforehand. The valence-band top and the gap of 4.75 eV are HSE06's by our DFT code for the crystal's own cell, whose atoms were relaxed likewise, but on a k-mesh and with its symmetry kept. That widened the gap by 0.01 eV.", "A carrier is widely spread in the hybrid. Such an electron's level is less sure. The levels beside a charge of −2 aren't settled.", "A charge of −2 isn't counted, since its last carriers are probably the band's own, which only so small a cell holds near the defect.", "At each structure's end our DFT code searched for a lower electronic state, with the net spin free. The atoms were held in that search, so it can miss a state that is lower only once they have moved. For the states that count it found none more than 0.03 eV lower.", "With r²SCAN, VASP also relaxed the states that are stable or nearly so in a larger supercell, of 168 atoms whose images lie 12.8 Å apart, and corrected them likewise. That changed their energies by +0.37 eV at +5, +0.20 eV at +4, +0.06 eV at +3, −0.04 eV at +2, −0.05 eV at +1, −0.05 eV at 0, −0.04 eV at −1, −0.05 eV at −2 and −0.06 eV at −3. HSE06 wasn't run in that cell, and its energies at those charges are given the same changes. A still larger cell might move a level by up to as much again, either way. Any other charge takes the change of the nearest one that was repeated.", "As the Fermi level rises through the gap, the defect's charge seems to go from +5 to +3, then −1, then −2. (+5/+3) lies 2.76 eV above the valence-band top and 1.99 eV below the conduction-band bottom. It takes more than one electron at once (negative U), and there the charge +4 lies 0.71 eV higher. (+3/−1) lies 3.70 eV above the valence-band top and 1.05 eV below the conduction-band bottom. It takes more than one electron at once (negative U), and there the charge +2 lies 0.43 eV higher, +1 lies 0.04 eV higher and 0 lies 0.18 eV higher. (−1/−2) isn't settled, and came out 4.73 eV above the valence-band top and 0.02 eV below the conduction-band bottom.", "Counting from the valence-band top, the study from r²SCAN's energies, in HSE06's gap of 4.74 eV on r²SCAN's structure, has (+5/+3) at 2.67 eV; (+3/−1) at 3.60 eV.", "At a charge of −2, with one unpaired electron and 60% of the atoms' spin on seven Ta, it has 2 O at 2.02 to 2.05 Å. At a charge of −1, it has 2 O at 2.02 to 2.05 Å.", "The defect's own relaxation in HSE06 gained 0.07 eV at +5, 0.04 eV at +4, 0.08 eV at +3, 0.08 eV at +2, 0.04 eV at +1, 0.04 eV at 0, 0.03 eV at −1, 0.04 eV at −2 and 0.03 eV at −3. At a charge of −2 a carrier has a wide orbital, which in so small a cell gains up to 0.16 eV too much by exchange with itself, so it may be bound that much less.", "The following capture's numbers are only for information, and aren't settled, since one of its two states isn't counted as stable. At a charge of −1 the defect can capture a hole from the valence-band top, which frees 3.53 eV. The atoms then move, by 2.0 amu^½ Å in mass-weighted distance, and give 0.82 eV to phonons, so the emission peaks at 2.71 eV. Of that relaxation, 0.32 eV is the correction for the cell's size, mostly for the ions' polarisation beyond it. The motion and its forces are only those within the cell. By the forces that set off that motion, the phonons' mean energy is 62 meV, and so the Huang–Rhys factor is 13. That makes the band 0.53 eV wide at half its height in the cold, and 0.58 eV at 300 K. The two states' parabolas cross 2.2 eV up, which is the classical barrier to capture without light. Any error in HSE06's gap passes into these energies. This capture is at the level (0/−1), 3.53 eV above the valence-band top and 1.22 eV below the conduction-band bottom. That isn't among the levels above, since the state at a charge of 0 misses being stable by 0.18 eV where it comes nearest.", "That near the conduction-band bottom, and at so high a charge, (−1/−2) may not lie in the gap at all, given the error of the correction for the cell's size. At a charge of +5 the correction for the cell's size is 0.6 eV. It takes the charge as a point, and hasn't been tested here at so high a charge, so what rests on that state is less sure than usual.", "In such a compound of Ta, HSE06's gap may be too wide as well as too narrow, and the levels' depths err with it.", "Only the nearest neighbours are listed, so longer bonds may be left out."], "on DD-RSH-CAM": ["Our DFT code then relaxed the perfect cell and nine of the defect's structures in DD-RSH-CAM, on the same lattice. The perfect cell's atoms moved by up to 0.07 Å, which gained 0.39 eV, and the defect's structures were given the same moves beforehand. The valence-band top and the gap of 5.64 eV are DD-RSH-CAM's by our DFT code for the crystal's own cell, whose atoms were relaxed likewise, but on a k-mesh and with its symmetry kept. That widened the gap by 0.02 eV. DD-RSH-CAM's share of exact exchange falls from 100% at short range to 19% at long range, which is the inverse of the crystal's electronic permittivity, and is half way between at 0.3 Å. Where a band edge is made of d levels whose shell isn't full, DD-RSH-CAM's gap can be far too wide: by 1 to 3 eV in the monoxides from MnO to NiO (Liu et al., 2020, J. Phys.: Condens. Matter 32, 015502). In our tests it is 0.7 eV too wide in TiO₂, whose shell is empty, and in LiCoO₂, whose cobalt has no moment, it is 6.5 eV where HSE06 gives 4.2.", "At each structure's end our DFT code searched for a lower electronic state, with the net spin free. The atoms were held in that search, so it can miss a state that is lower only once they have moved. For the states that count it found none more than 0.03 eV lower.", "With r²SCAN, VASP also relaxed the states that are stable or nearly so in a larger supercell, of 168 atoms whose images lie 12.8 Å apart, and corrected them likewise. That changed their energies by +0.37 eV at +5, +0.20 eV at +4, +0.06 eV at +3, −0.04 eV at +2, −0.05 eV at +1, −0.05 eV at 0, −0.04 eV at −1, −0.05 eV at −2 and −0.06 eV at −3. DD-RSH-CAM wasn't run in that cell, and its energies at those charges are given the same changes. A still larger cell might move a level by up to as much again, either way. Any other charge takes the change of the nearest one that was repeated.", "Its levels in DD-RSH-CAM aren't settled, since at a charge of −2 a carrier has a wide orbital, which in so small a cell gains up to 0.4 eV too much by exchange with itself.", "Counting from the valence-band top, the study from r²SCAN's energies, in HSE06's gap of 4.7 eV, has (+5/+3) at 2.67 eV; (+3/−1) at 3.60 eV.", "These further numbers aren't settled. By DD-RSH-CAM's own states, at +5, +4, +3, +2, +1, 0, −1, −2 and −3, (+5/+3) lies 2.16 eV below the conduction-band bottom, (+3/−1) lies 1.29 eV below the conduction-band bottom and (−1/−2) lies 0.27 eV below the conduction-band bottom. The energy of so spread an electron depends on the cell. At its one k-point, the perfect crystal's lowest empty level lies 0.14 eV above the conduction-band bottom, and the electron gains up to 0.37 eV by exchange with itself."]}, "run_times": ["HSE06 single point, with a search for lower states, in our DFT code, 2 runs (70 to 71 atoms): 444 to 1,007 s each on 8 vCPUs (AMD EPYC, Intel Xeon).", "HSE06 relaxation, with a search for lower states, in our DFT code (70 atoms): 16 s on one H200.", "HSE06 band edges of the host in our DFT code (14 atoms): 24 s on 16 vCPUs (AMD EPYC).", "HSE06 relaxation of the host's own cell in our DFT code (14 atoms): 191 s on 8 vCPUs (Intel Xeon).", "HSE06 band edges of the host in our DFT code (14 atoms): 157 s on 8 vCPUs (Intel Xeon).", "HSE06 relaxation, with a search for lower states, in our DFT code, 9 runs (71 atoms): 736 to 2,313 s each on 8 vCPUs (AMD EPYC, Intel Xeon).", "DD-RSH-CAM single point, with a search for lower states, in our DFT code (70 atoms): 620 s on 8 vCPUs (AMD EPYC).", "DD-RSH-CAM relaxation, with a search for lower states, in our DFT code, 10 runs (70 to 71 atoms): 625 to 7,173 s each on 8 vCPUs (AMD EPYC, Intel Xeon).", "DD-RSH-CAM band edges of the host in our DFT code (14 atoms): 86 s on 16 vCPUs (AMD EPYC).", "DD-RSH-CAM relaxation of the host's own cell in our DFT code (14 atoms): 487 s on 8 vCPUs (Intel Xeon).", "DD-RSH-CAM band edges of the host in our DFT code (14 atoms): 159 s on 8 vCPUs (AMD EPYC).", "HSE06 single point of a reference in our DFT code (2 atoms): 57 s on 8 vCPUs (AMD EPYC).", "r²SCAN single point, with a search for lower states, in our DFT code, 4 runs (70 to 71 atoms): 41 to 187 s each on 8 vCPUs (AMD EPYC, Intel Xeon).", "r²SCAN single point of a reference in our DFT code (2 atoms): 6 s on 8 vCPUs (AMD EPYC).", "G₀W₀ of the host in our DFT code (14 atoms): 18 s on 16 vCPUs (AMD EPYC).", "G₀W₀ of a doped supercell in our DFT code, 2 runs (71 atoms): 81 to 83 s each on 16 vCPUs (AMD EPYC)."]}